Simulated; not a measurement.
{"formula": "Zn4Be3Si3O12S", "space_group": "P-43n", "property": "elastic stiffness", "method": {"name": "r²SCAN, from the stresses under strains of about 1% with the atoms relaxed, at 0 K", "program": "dft", "known_error": "In our tests of r²SCAN on semiconductors and insulators without moments, the bulk modulus was typically 6% from the measured one (167 crystals), and the shear modulus 4%, mostly too high (57)."}, "notes": ["The constants are the independent ones, in Voigt's notation.", "The first three moduli are a polycrystal's, as Hill's means of Reuss's and Voigt's bounds, and they give the sound speeds and the Debye temperature. The hydrostatic bulk modulus is a single crystal's, in the limit of zero pressure. The minimum conductivity is Cahill's estimate of what vibrations alone would carry in the same solid fully disordered, at high temperature, and isn't the crystal's.", "An elastically stable crystal can still have unstable vibrations.", "The remaining notes are on the crystal's structure and ground state.", "The gap in r²SCAN is typically 20 to 30% too narrow, by our tests."], "structure": {"cell": {"a": 8.102}, "sites": [["Zn", "8e", 0.1657, 0.1657, 0.1657], ["Be", "6c", 0.25, 0.5, 0], ["Si", "6d", 0.25, 0, 0.5], ["O", "24i", 0.0941, 0.3622, 0.6378], ["S", "2a", 0, 0, 0]], "relaxed_in": "r²SCAN", "starting_structure": "a calculated one from the Materials Project"}, "values": {"bulk_modulus_GPa": 136, "shear_modulus_GPa": 59.5, "young_modulus_GPa": 156, "poisson_ratio": 0.31, "elastically_stable": true, "elastic_constants_GPa": {"C11": 203, "C12": 102, "C44": 66.5}, "density_g_per_cm3": 3.73, "hydrostatic_bulk_modulus_GPa": 136, "bulk_modulus_bounds_GPa": [136, 136], "shear_modulus_bounds_GPa": [58.9, 60.0], "universal_anisotropy_index": 0.09, "bulk_over_shear_modulus": 2.28, "young_moduli_along_x_y_z_GPa": [134, 134, 134], "linear_compressibilities_along_x_y_z_per_TPa": [2.46, 2.46, 2.46], "longitudinal_sound_speed_km_per_s": 7.6, "transverse_sound_speed_km_per_s": 3.99, "mean_sound_speed_km_per_s": 4.47, "debye_temperature_K": 588, "minimum_lattice_thermal_conductivity_W_per_m_K": 1.7}, "measured": ["Measured: density 3.64 g/cm³ (genthelvite, calculated from X-ray cell).", "Measured: density 3.66 g/cm³ (genthelvite)."], "ground_state": {"method": "r²SCAN", "program": "dft", "energy_above_hull_meV_per_atom": 0, "magnetic_order": "none"}, "run_times": {"this_property": ["r²SCAN relaxation in a fixed cell for the elastic constants, 3 runs (46 atoms, 32 k-points): from 18 s (3 steps) to 36 s (5 steps) on 16 vCPUs (AMD EPYC), summing to 90 s."]}}